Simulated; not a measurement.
{"formula": "Na2HPO4", "space_group": "P2_1/c", "property": "Seebeck coefficient against doping and temperature", "of": {"carriers": "electrons"}, "method": {"name": "Boltzmann equation at a constant relaxation time, on HSE06's bands with spin–orbit coupling, as our own script fitted them to its levels and r²SCAN's", "program": "The DFT code and BoltzTraP2 26.3.1", "known_error": "In our only tests with gaps over 1 eV in r²SCAN, on three oxides and TiCoSb, whose gaps reach 2.2 eV, it fell short of all 14 measured coefficients, typically by a third. Our checks add no k-points between the lines that a note describes, so a value can occasionally be off by several times what they show, above all where many bands cross near an edge, as in a supercell."}, "notes": ["Each mass is that of one parabolic band with as many electrons and the same conductivity or Seebeck coefficient.", "The values without an axis are for grains of all orientations side by side. In so low a symmetry the axes are the conductivity's principal ones, which are found anew at each doping and temperature.", "While one sign of carrier conducts, the coefficient depends on how the relaxation time changes with energy, and not on its length. The second set of values has scattering in proportion to the density of states, which in doped crystals missed measurements by more, nearly always falling short, and sometimes had the wrong sign.", "The highest power factor is sought among the dopings of 10¹⁷ to 10²¹ per cm³ that give the coefficient the carriers' own sign, and leave the Fermi level within 0.5 eV of the gap.", "Doping only moves the Fermi level in the static crystal's bands, which is crude at 10²¹ per cm³. Phonon drag and polarons are left out, and whether the crystal can be so doped or so heated isn't calculated.", "The remaining notes are on the crystal's structure and ground state.", "The gap in r²SCAN is typically 20 to 30% too narrow, by our tests."], "values": {"net_doping_per_cm3": [1e+18, 1e+19, 1e+20, 1e+21], "seebeck_coefficient_microvolt_per_K": {"300 K": [-404, -214, -69, null], "600 K": [-495, -299, -125, null], "900 K": [-548, -351, -167, null]}, "seebeck_coefficient_with_scattering_by_density_of_states_microvolt_per_K": {"300 K": [-360, -173, -46, null], "600 K": [-449, -255, -90, null], "900 K": [-501, -304, -126, null]}, "seebeck_coefficient_by_axis_microvolt_per_K": {"best conducting": {"300 K": [-404, -214, -69, null], "600 K": [-495, -299, -125, null], "900 K": [-548, -352, -167, null]}, "second": {"300 K": [-404, -214, -69, null], "600 K": [-495, -299, -125, null], "900 K": [-548, -351, -167, null]}, "third": {"300 K": [null, null, -68, null], "600 K": [-495, -299, -124, null], "900 K": [-548, -351, -166, null]}}, "conductivity_over_relaxation_time_1e18_per_ohm_m_s": {"300 K": [0.056, 0.55, 5.4, null], "600 K": [0.054, 0.54, 5.3, null], "900 K": [0.053, 0.53, 5.2, null]}, "conductivity_over_relaxation_time_by_axis_1e18_per_ohm_m_s": {"best conducting": {"300 K": [0.058, 0.58, 5.6, null], "600 K": [0.057, 0.57, 5.5, null], "900 K": [0.056, 0.56, 5.5, null]}, "second": {"300 K": [0.056, 0.56, 5.4, null], "600 K": [0.055, 0.55, 5.4, null], "900 K": [0.054, 0.54, 5.3, null]}, "third": {"300 K": [null, null, 5.1, null], "600 K": [0.052, 0.52, 5.1, null], "900 K": [0.051, 0.51, 5.0, null]}}, "fermi_level_above_the_conduction_band_bottom_eV": {"300 K": [-0.06, 0.01, 0.15, null], "600 K": [-0.17, -0.04, 0.14, null], "900 K": [-0.3, -0.12, 0.11, null]}, "conductivity_mass_in_electron_masses": {"300 K": [0.51, 0.51, 0.52, null], "600 K": [0.52, 0.52, 0.53, null], "900 K": [0.53, 0.53, 0.54, null]}, "seebeck_mass_in_electron_masses": {"300 K": [0.5, 0.5, 0.51, null], "600 K": [0.51, 0.51, 0.51, null], "900 K": [0.51, 0.51, 0.51, null]}, "highest_power_factor_over_relaxation_time_1e10_W_per_m_K2_s": {"300 K": 3.0, "600 K": 8.3, "900 K": 15}, "doping_at_that_power_factor_per_cm3": {"300 K": 3e+19, "600 K": 9e+19, "900 K": 2e+20}, "seebeck_coefficient_at_that_power_factor_microvolt_per_K": {"300 K": -128, "600 K": -130, "900 K": -135}, "gap_of_these_bands_eV": 6.76}, "structure": {"cell": {"a": 5.41, "b": 6.823, "c": 10.893, "beta": 116.13}, "sites": [["Na", "2a", 0, 0, 0], ["Na", "2c", 0, 0, 0.5], ["Na", "4e", 0.392, 0.2329, 0.3909], ["H", "4e", 0.044, 0.5053, 0.2643], ["P", "4e", 0.3377, 0.7485, 0.8091], ["O", "4e", 0.2114, 0.5772, 0.8547], ["O", "4e", 0.2174, 0.5537, 0.346], ["O", "4e", 0.2369, 0.7496, 0.655], ["O", "4e", 0.3534, 0.2432, 0.1055]], "relaxed_in": "r²SCAN", "starting_structure": "a calculated one from the Materials Project"}, "ground_state": {"method": "r²SCAN", "program": "dft", "energy_above_hull_meV_per_atom": 0, "magnetic_order": "none"}, "notes_on_the_results": {"notes": ["The bands are r²SCAN's, corrected by a fit to HSE06's own levels at 36 k-points. Near the edges the fit misses a point that is left out of it by about 2 meV, on average.", "The bands have a gap of 6.76 eV, against a gap of 5.65 eV in r²SCAN with spin–orbit coupling.", "Within 0.3 eV of their bottom, the conduction bands have minima at Γ (one valley).", "The sums count the calculated bands' states within 1.2 eV of the band edges, with BoltzTraP2's limit on the Fermi function's argument (fd._FD_XMAX) set to 60. For the second set, our script finds the mean squared velocity at each energy in bins of 0.005 meV, on up to eight randomly shifted k-meshes.", "BoltzTraP2 interpolated the bands from 380 k-points that symmetry leaves distinct, and misses further points near the edges by about 1 meV. The crystal's lattice planes lie up to 9.8 Å apart, so each k-point near a band edge was put on a line of 12 across the zone, at right angles to those planes. As a check, the sums were repeated with lines of half as many, and with a Fourier series that is smoother from one line to the next, each time with other random shifts. That changes the given tables of Seebeck coefficients and conductivities by 4% or less, with a coefficient's size taken as at least 86 μV/K and at most 500. Any that it changes by over 5%, or doesn't give, is null, as is an axis's coefficient wherever its conductivity is. So is any mass or power factor that rests on one, or itself changes by over 10%, or whose best doping isn't settled.", "A Seebeck coefficient is also null where the Fermi level would lie over 0.5 eV beyond the gap, which wasn't calculated."]}, "run_times": {"this_property": ["r²SCAN+SOC single point with band energies, 6 runs (32 atoms, 30 k-points): from 11 s (bands at 6 k-points) to 38 s (bands at 40 k-points) on 16 vCPUs (AMD EPYC), summing to 2.7 min.", "Gaussian-process model of a hybrid's correction to the bands, 3 runs: 1 to 2 s each on 4 vCPUs (AMD EPYC), summing to 4 s.", "HSE06+SOC single point with band energies, 4 runs (32 atoms, 12 k-points, light settings): from 46 s (bands at 6 k-points) to 2.8 min (bands at 9 k-points) on 32 vCPUs, summing to 7.4 min.", "r²SCAN+SOC single point with band energies, 4 runs (32 atoms, 30 k-points): from 39 s to 2.6 min (both of those: bands at 66 k-points) on 16 vCPUs (Intel Xeon), summing to 7.3 min.", "BoltzTraP2, band interpolation and Boltzmann transport, 3 runs (32 atoms, 14 bands): from 26 s (236 irreducible k-points) to 28 s (380 irreducible k-points) on 4 vCPUs (AMD EPYC), summing to 81 s.", "BoltzTraP2, band interpolation and search for valleys (32 atoms, 14 bands, 121 irreducible k-points): 4 s on 4 vCPUs (AMD EPYC).", "Together these used 6.7 vCPU-hours."]}}